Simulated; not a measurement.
{"formula": "LuB12H12", "space_group": "C2/c", "property": "electric field gradients and quadrupole couplings", "method": {"name": "r²SCAN", "program": "dft", "known_error": "In our tests on 74 crystals, none a known magnet or with a U, 83 quadrupole couplings lay typically 10% from the measured ones, but small ones can be far off, and in four salts with nearly degenerate d orbitals Fe's Mössbauer splittings were mostly 1.6 to 3 times too large."}, "notes": ["The gradients are for atoms at rest. Vzz is the tensor's principal value of largest size. A coupling is the size of eQVzz/h, for the isotope's tabulated quadrupole moment Q (Stone, IAEA, INDC(NDS)-0833, 2021). A site's number counts its element's sites in the structure's order.", "Spin–orbit coupling is left out, which can move the gradients at and beside Lu. In our tests it moved some heavy elements' by next to nothing, and Bi's in Bi₂Se₃ by over half.", "The gradients are those of the magnetic state, whose order, uneven filling of the orbitals or slight distortion can give a site a gradient or an asymmetry that the structure's symmetry forbids. Where it makes a site's atoms differ, the largest is given. An NQR line leaves out the hyperfine field of that order, which would split it.", "Our tests had no ²H.", "The remaining notes are on the crystal's structure and ground state.", "r²SCAN can choose the wrong magnetic order, or give one to a crystal that really has none."], "caution": "Some of these results are doubtful; see the notes after them.", "structure": {"cell": {"a": 6.569, "b": 12.151, "c": 12.526, "beta": 91.61}, "sites": [["Lu", "4e", 0, 0.1944, 0.25], ["B", "8f", 0.0422, 0.1386, 0.8857], ["B", "8f", 0.0881, 0.0211, 0.8045], ["B", "8f", 0.09, 0.2565, 0.8046], ["B", "8f", 0.1616, 0.211, 0.6767], ["B", "8f", 0.1648, 0.0655, 0.6751], ["B", "8f", 0.2416, 0.1385, 0.7932], ["H", "8f", 0.0749, 0.1392, -0.0206], ["H", "8f", 0.0857, 0.3585, 0.1717], ["H", "8f", 0.155, 0.0614, 0.3468], ["H", "8f", 0.1652, 0.3386, 0.8426], ["H", "8f", 0.2176, 0.4841, 0.3765], ["H", "8f", 0.2166, 0.2398, 0.3782]], "relaxed_in": "r²SCAN", "starting_structure": "a guess, made by putting other elements into another crystal's structure, and relaxing or resizing it with learned potentials"}, "values": {"sites": {"Lu": {"Vzz_1e21_V_per_m2": -13.6, "asymmetry": 0.96, "isotope": "175Lu", "quadrupole_coupling_size_MHz": 1150, "highest_NQR_line_MHz": 222}, "B1": {"Vzz_1e21_V_per_m2": -1.29, "asymmetry": 0.32, "Vzz_axis": "towards a neighbouring H", "isotope": "11B", "quadrupole_coupling_size_MHz": 1.26, "highest_NQR_line_MHz": 0.643}, "B2": {"Vzz_1e21_V_per_m2": -0.4, "asymmetry": 0.28, "Vzz_axis": "towards a neighbouring H", "isotope": "11B", "quadrupole_coupling_size_MHz": 0.39, "highest_NQR_line_MHz": 0.197}, "B3": {"Vzz_1e21_V_per_m2": -0.78, "asymmetry": 0.26, "Vzz_axis": "towards a neighbouring H", "isotope": "11B", "quadrupole_coupling_size_MHz": 0.767, "highest_NQR_line_MHz": 0.388}, "B4": {"Vzz_1e21_V_per_m2": -0.44, "asymmetry": 0.3, "Vzz_axis": "at 17° to the line to its nearest atom, an H", "isotope": "11B", "quadrupole_coupling_size_MHz": 0.431, "highest_NQR_line_MHz": 0.219}, "B5": {"Vzz_1e21_V_per_m2": -1.25, "asymmetry": 0.17, "Vzz_axis": "towards a neighbouring H", "isotope": "11B", "quadrupole_coupling_size_MHz": 1.22, "highest_NQR_line_MHz": 0.615}, "B6": {"Vzz_1e21_V_per_m2": -0.53, "asymmetry": 0.51, "Vzz_axis": "towards a neighbouring H", "isotope": "11B", "quadrupole_coupling_size_MHz": 0.525, "highest_NQR_line_MHz": 0.273}, "H1": {"Vzz_1e21_V_per_m2": 2.01, "asymmetry": 0.01, "isotope": "2H", "quadrupole_coupling_size_MHz": 0.139, "highest_NQR_line_MHz": 0.105}, "H2": {"Vzz_1e21_V_per_m2": 1.83, "asymmetry": 0.19, "isotope": "2H", "quadrupole_coupling_size_MHz": 0.127, "highest_NQR_line_MHz": 0.101}, "H3": {"Vzz_1e21_V_per_m2": 1.81, "asymmetry": 0.21, "isotope": "2H", "quadrupole_coupling_size_MHz": 0.125, "highest_NQR_line_MHz": 0.1}, "H4": {"Vzz_1e21_V_per_m2": 1.84, "asymmetry": 0.11, "isotope": "2H", "quadrupole_coupling_size_MHz": 0.127, "highest_NQR_line_MHz": 0.099}, "H5": {"Vzz_1e21_V_per_m2": 2.04, "asymmetry": 0.02, "isotope": "2H", "quadrupole_coupling_size_MHz": 0.141, "highest_NQR_line_MHz": 0.106}, "H6": {"Vzz_1e21_V_per_m2": 1.55, "asymmetry": 0.26, "isotope": "2H", "quadrupole_coupling_size_MHz": 0.107, "highest_NQR_line_MHz": 0.087}}}, "ground_state": {"method": "r²SCAN", "program": "dft", "energy_above_hull_meV_per_atom": 0, "magnetic_order": "antiferromagnetic"}, "notes_on_the_results": {"notes": ["By Löwdin's projections, B1's p orbital along the axis of Vzz holds 0.98 electrons, and the two across it 0.69 each on average; B3's p orbital along the axis of Vzz holds 0.94 electrons, and the two across it 0.74 each on average; B5's p orbital along the axis of Vzz holds 0.98 electrons, and the two across it 0.71 each on average. These counts move charge from anions to cations, so they compare only between sites with like neighbours, and to about 0.03 electron. In our tests such counts followed large changes of a gradient, but not always those of about 10%.", "Where the asymmetry is near 1, Vzz's sign and axis say little.", "The remaining notes are on the crystal's structure and ground state.", "The crystal's relaxation moved far from the starting structure.", "Where a spin is spread over several atoms, as here, the gap in r²SCAN was typically about half of HSE06's in our tests."]}, "run_times": {"this_property": ["r²SCAN single point with electric field gradients (50 atoms, 108 k-points, spin-polarised): 39 s on 16 vCPUs (AMD EPYC).", "r²SCAN single point (50 atoms, 108 k-points, spin-polarised): 2.1 min on 16 vCPUs (Intel Xeon).", "Together these used 44 vCPU-minutes."]}}